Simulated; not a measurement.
{"what": "Modifying a surface, as before an etch: added HCl, on bare amorphous Al₂O₃", "coverage": "3 HCl molecules in the cell, which is 2.7 per nm²", "series": "The coverage changes, through 1, 3, 6, 8, 11 and 16 in the cell.", "method": "Plane-wave PAW DFT in our DFT code, with a smooth cutoff centred on 570 eV, a Γ-centred 2×2 mesh, a dipole correction, and Gaussian smearing of 0.02 eV, extrapolated to zero. Slabs and gases were relaxed in r²SCAN+rVV10. RPBE, rev-vdW-DF2 and HSE06 are single points on the r²SCAN+rVV10 structures and lattice, and of those only rev-vdW-DF2 has dispersion. The cell keeps the untreated lattice, so a modified layer can be strained. Energies have no zero-point, thermal or spin–orbit terms, and none is a barrier. Each slab's energy had a search for lower electronic states, spin-polarised ones included (a lighter one in HSE06). Each gas is the lowest of a few shapes, in each functional's own lowest spin, which needn't be the measured ground state.", "starting_surface": "Al₃₆H₆O₅₇, over 110.9 Å². The slab was cut from a glass that the learned potential PET-MAD-S 1.6 quenched from the melt, and that r²SCAN+rVV10 relaxed to zero stress. Its lower part is held, and carries three split water molecules. That potential placed the water, and annealed the slab, and r²SCAN+rVV10 then chose among several forms. This is one patch of 1.1 nm² of one glass, whose sites differ from each other and from other patches'.", "search": "Basin hopping with short anneals, on the learned potentials PET-MAD-XS and PET-MAD-S (1.6), which have no spin, tried 5,053 structures, with the added atoms on the surface, in its bonds and beneath it. From the lowest, 200 more were tried on another learned potential. The lowest structures at a neighbouring coverage (after a further search) and with other added elements were also tried here, first on a learned potential. The surface's own atoms could move, but none was added or lost. A structure didn't count if a molecule had come off (but for a hydride that hydrogen bonds hold), if two like added atoms had bonded, if one lay among the held atoms, or if it stood over 6 Å above the starting top. DFT calculated 19 of them and relaxed 16, with PET-MAD-S choosing the optimiser's steps. The lowest in this cell needn't be the real surface's form, nor one that it can reach.", "known_errors": "This surface's values haven't been checked against measurements. On elemental metals, r²SCAN+rVV10 overbound 14 measured adatoms by a mean 12% of their bonds (0.41 eV), and RPBE erred by 5%. Against nine measured enthalpies of reactions among main-group gases, the bare electronic energies were off by a mean 2% (0.16 eV) in r²SCAN+rVV10, 8% in RPBE, 5% in rev-vdW-DF2 and 2% in HSE06. Against four of tungsten's fluorides, which also lack spin–orbit coupling, r²SCAN+rVV10 overbound by a mean 7% (0.9 eV). Removal energies haven't been checked against measurements, and aren't etch rates. They can jump by several eV between coverages, with how well the hole heals. Of about 1,600 whose remaining atoms another calculation also reached, a fifth were over 10% lower with the rest in its lowest known form. RPBE's removal energies can be far below the others'. In one test each on Si, TiN and HfO₂, relaxing the slabs in RPBE at its own volume raised them by 1, 5 and 19% (up to 0.65 eV), which closed under a fifth of that difference. A second search, twice as hard and from another seed, ended over 0.05 eV a cell above or below the first in 3 of 78 plain overlayers, and in 33 of 76 rebuilt layers. Those 33 differed by a median 3% of the mean reaction energy (0.04 eV), and four by over 10%. On the same structures and one k-point, VASP differed from our DFT code by a mean 0.7% in both 173 reaction energies (0.01 eV) and 100 removal energies (0.03 eV). Lower structures can still have been missed. A rebuilt layer's shift of levels depends on the structure that its search ended in, which all the methods share. In 76 such layers a second search moved it by a mean 22% (0.24 eV) in r²SCAN+rVV10, and by up to 2 eV, with a change of sign. It moved 78 plain overlayers' shifts by a mean 4%, and seven of those by 0.05 to 0.5 eV.", "lowest_structure_in_r²SCAN+rVV10": "Back bonds broken in the cell: 1. Added atoms that lie beneath a neighbour, other than H on N, O or a halogen: 0. Still whole: 0 of the 3 HCl. New bonds among the surface's own atoms: 1 Al–O.", "reaction_energies_eV (negative is downhill)": [{"reaction": "HCl(g) → HCl(surface, split or whole)", "mean_from_the_starting_surface": {"r²SCAN+rVV10": -2.04, "RPBE": -1.48, "rev-vdW-DF2": -1.87, "HSE06": -1.79}, "methods_on_its_sign": "they agree", "mean_from_1_to_3_in_the_cell": {"r²SCAN+rVV10": -1.76, "RPBE": -1.19, "rev-vdW-DF2": -1.6, "HSE06": -1.53}}], "taking_off_an_atom": {"about": "The energy to take one atom of the surface into the gas, alone or with ligands from within 5 Å. PET-MAD-S ranked up to 12 unlike atoms that have enough within that reach, mostly with only their own and the nearest others, and DFT relaxed what the easiest of those left behind. That had no further search, so each value is an upper bound on its reaction's energy in this cell. A lone atom was taken from a modified site. Bonds and moves are net changes, since a like atom can drop into the hole. Only these products were tried.", "from_this_surface": [{"leaves_as": "AlCl₃(g)", "its_unpaired_electrons_in_r²SCAN+rVV10": 0, "energy_eV": {"r²SCAN+rVV10": 7.29, "RPBE": 5.81, "rev-vdW-DF2": 6.9, "HSE06": 6.54}, "methods_on_the_sign": "they agree", "bonds_cut": {"Al–O": 5, "Al–Cl": 4}, "net_bonds_gained_by_the_rest": {"Al–O": 1}, "its_ligands": "It had none of its 3 ligands, and took 3 from other atoms.", "atoms_tried": 1, "largest_move_of_the_rest_Å": 1.69, "with_the_rest_in_its_lowest_known_form": {"about": "Another calculation reached a lower structure of the remaining atoms, by taking AlF₃ off the surface with added HF (3 in the cell). Getting there from this one may take several hops, which weren't calculated.", "energy_eV": {"r²SCAN+rVV10": 5.19, "RPBE": 3.56, "rev-vdW-DF2": 4.64, "HSE06": 4.51}}}, {"leaves_as": "H₂O(g)", "its_unpaired_electrons_in_r²SCAN+rVV10": 0, "energy_eV": {"r²SCAN+rVV10": 2.62, "RPBE": 1.4, "rev-vdW-DF2": 2.29, "HSE06": 2.22}, "methods_on_the_sign": "they agree", "bonds_cut": {"Al–O": 3, "O–H": 2}, "net_bonds_gained_by_the_rest": {"Al–Cl": -1}, "its_ligands": "It had none of its 2 ligands, and took 2 from other atoms.", "atoms_tried": 11, "largest_move_of_the_rest_Å": 1.4}]}, "the_modified_layer": {"about": "All in r²SCAN+rVV10, as means over each group. For the surface's own atoms, two numbers are the values before and after the modification. Bonds are judged by distance. A back bond joins two of the starting surface's atoms, other than H and terminal groups, and counts as broken once it's 25% longer or another atom has gone into it. ICOHP (more negative for a stronger covalent bond, and not a bond energy) and the bond order ICOBI come from our DFT code's own, still provisional projection, and compare only between bonds of the same elements. Bader's charges are left out where their basins are in doubt. Löwdin's depend on the projection, and show only trends.", "added_atoms": [{"atoms": "2 Cl, bonded to 1 Al", "height_over_those_Å": 1.86, "Bader_charge_e": -0.82, "Löwdin_charge_e": -0.31, "Cl–Al": {"length_Å": 2.137, "range_Å": [2.1, 2.18], "ICOHP_eV": -7.15, "ICOBI": 0.83}}, {"atoms": "1 Cl, bonded to 2 Al", "height_over_those_Å": 1.39, "Bader_charge_e": -0.83, "Löwdin_charge_e": -0.25, "Cl–Al": {"length_Å": 2.46, "range_Å": [2.24, 2.68], "ICOHP_eV": -3.84, "ICOBI": 0.44}}, {"atoms": "3 H, bonded to 1 O", "height_over_those_Å": 0.22, "Bader_charge_e": 0.63, "Löwdin_charge_e": 0.41, "H–O": {"length_Å": 0.987, "ICOHP_eV": -8.87, "ICOBI": 0.72}}], "lowest_and_highest_added_atom_over_the_starting_top_Å": [-1.25, 1.86], "mean_distance_to_the_nearest_like_added_atom_Å": {"Cl": 3.82, "H": 3.82}, "the_surface's_atoms": [{"atoms": "2 Al, bonded to 1 Cl of the added atoms", "rise_Å": 0.33, "Bader_charge_e": [2.55, 2.57], "change_of_Löwdin_charge_e": -0.15, "back_bonds_an_atom": {"before": 3.5, "kept": 3.5}, "kept_back_bonds": {"to": "O", "length_Å": [1.736, 1.825], "ICOHP_eV": [-6.56, -5.25], "ICOBI": [0.651, 0.487]}}, {"atoms": "1 Al, bonded to 2 Cl of the added atoms", "rise_Å": 1.09, "Bader_charge_e": [2.57, 2.56], "change_of_Löwdin_charge_e": -0.17, "back_bonds_an_atom": {"before": 4.0, "kept": 3.0, "broken": 1.0}, "kept_back_bonds": {"to": "O", "length_Å": [1.74, 1.808], "ICOHP_eV": [-6.39, -5.36], "ICOBI": [0.596, 0.507]}}, {"atoms": "3 O, bonded to 1 H of the added atoms", "rise_Å": 0.03, "Bader_charge_e": [-1.68, -1.53], "change_of_Löwdin_charge_e": 0.13, "back_bonds_an_atom": {"before": 2.0, "kept": 2.0}, "kept_back_bonds": {"to": "Al", "length_Å": [1.703, 1.825], "ICOHP_eV": [-7.5, -5.46], "ICOBI": [0.757, 0.501]}}], "broken_back_bonds_in_the_cell": 1}, "levels_eV": {"about": "The edges are the highest filled and lowest empty levels on the mesh, from the vacuum over the top face. The whole slab's are often states of its untreated back, so the upper half's take only levels with a third or more of their weight above about the starting slab's middle, and can jump by 1 eV or more as a level crosses that share. They are a thin slab's, which may be surface states, and aren't the bulk's ionisation energy or electron affinity.", "edges": {"r²SCAN+rVV10": {"before": {"whole_slab": [-7.21, -2.87], "upper_half": [-7.21, -2.87]}, "after": {"whole_slab": [-7.49, -3.02], "upper_half": [-7.56, -3.02]}}, "HSE06": {"before": {"whole_slab": [-8.04, -2.64], "upper_half": [-8.04, -2.64]}, "after": {"whole_slab": [-8.33, -2.78], "upper_half": [-8.39, -2.78]}}}, "rise_of_the_vacuum_level_over_the_held_atoms'_potential": {"r²SCAN+rVV10": 0.06, "RPBE": 0.09, "rev-vdW-DF2": 0.04, "HSE06": 0.07}}, "other_structures": {"others_that_r²SCAN+rVV10_relaxed_to_within_0.01_to_0.2_eV_a_cell": 4, "some_with_other_sites_or_bonds (which needn't be the next lowest)": [{"r²SCAN+rVV10_energy_above_this_one_eV_a_cell": 0.75, "added_atoms": "3 Cl bonded to 1 Al; 3 H bonded to 1 O. Broken bonds of the surface's own: 0. New ones: 1."}]}, "structure": {"about": "Relaxed in r²SCAN+rVV10, in Cartesian Å, and without its 54 deepest atoms.", "cell": [[10.363, 0.0, 0.0], [-0.074, 10.699, 0.0], [0.0, 0.0, 30.0]], "added": ["Cl 1.08 5.93 13.95", "Cl 8.78 9.55 13.14", "Cl 7.28 1.85 12.49", "H 8.53 7.61 12.48", "H 0.92 8.97 11.92", "H 1.62 3.35 10.85"], "others": ["Al 0.27 6.63 12.15", "O 8.86 6.76 12.13", "O 1.27 8.11 11.66", "O 8.80 4.33 11.36", "Al 8.14 10.38 11.23", "O 3.64 9.76 11.15", "Al 7.73 5.71 11.03", "Al 8.76 2.61 10.98", "O 3.57 6.59 10.92", "O 6.10 4.70 10.92", "O 9.36 0.93 10.82", "O 6.44 9.95 10.80", "O 6.55 7.16 10.79", "O 2.58 3.67 10.78", "O 0.76 5.66 10.77", "Al 2.87 8.30 10.75", "O 4.90 1.79 10.55", "Al 4.96 0.01 10.41", "Al 5.22 6.13 10.33", "Al 2.41 5.37 10.32", "O 0.13 2.98 10.21", "O 8.64 9.05 10.01", "Al 5.95 3.20 9.96", "Al 9.90 4.66 9.85", "Al 6.96 8.54 9.79", "Al 3.47 2.48 9.74", "Al 0.39 1.24 9.66", "O 0.83 10.16 9.57", "O 7.61 2.78 9.48", "O 8.56 5.88 9.47", "O 2.23 1.40 9.28", "O 2.64 8.45 8.98", "Al 10.02 9.03 8.92", "O 4.52 3.55 8.85", "Al 2.48 10.33 8.68", "O 4.36 10.51 8.65", "O 5.21 5.96 8.63", "O 2.47 5.63 8.60", "O 0.13 7.37 8.50", "O 7.12 0.37 8.44", "O 6.27 8.42 8.17", "O 9.78 1.36 8.16", "Al 1.83 7.19 8.05", "Al 8.05 1.73 8.05", "O 10.17 4.65 7.99"]}, "beyond_DFT": {"method": "The RPA is exact exchange and the random-phase approximation's correlation on PBEsol's orbitals, in our DFT code, as single points without spin on the r²SCAN+rVV10 structures, and rSE adds renormalised single excitations. The slabs have one shifted k-point, or 2×2 where that needed a large correction, and 10 Å or more of vacuum, and the response a cutoff of 200 eV, with our DFT code's own corrections for the mesh and that cutoff. A 2×2 mesh moved three such energies by at most 2%, and six with large corrections by 1 to 22% (about 0.02 eV at most). 400 eV moved three on Si(100) by about 1%. These values haven't been checked against measurements.", "k_mesh": "1×1", "reaction": "HCl(g) → HCl(surface, split or whole)", "mean_from_the_starting_surface_eV": {"RPA": -1.83, "RPA+rSE": -1.86}}, "run_times": ["r²SCAN+rVV10 relaxation of the starting surface in our DFT code, with other functionals' single points (99 atoms): 1,185 s on 16 vCPUs (Intel Xeon).", "r²SCAN+rVV10 relaxations of a gas in our DFT code, with other functionals' single points, 3 runs (2 to 4 atoms): 64 to 800 s each on 8 vCPUs (AMD EPYC).", "relaxations with the treatment undone, on the learned potential PET-MAD-S (1.6): 42 s on 16 vCPUs (Intel Xeon 6975P-C).", "HSE06 single points in our DFT code, from r²SCAN+rVV10's states, 2 runs (99 to 105 atoms): 407 to 2,651 s each on 32 vCPUs (AMD EPYC, Intel Xeon).", "basin hopping on the learned potentials PET-MAD-XS and PET-MAD-S (1.6), 3 runs (105 atoms): 1,343 to 1,460 s each on 16 vCPUs (AMD EPYC, Intel Xeon).", "random changes to structures, with no calculation: 7 s on 4 vCPUs (AMD EPYC).", "relaxations with a learned potential, and not DFT, 4 runs (105 atoms): 2 to 27 s each on one shared H100.", "r²SCAN+rVV10 relaxations of a coverage's candidates in our DFT code, with other functionals' single points (105 atoms): 1,522 s on 16 vCPUs (AMD EPYC).", "r²SCAN+rVV10 relaxations of the surfaces that products leave behind, in our DFT code, with other functionals' single points (102 atoms): 925 s on 16 vCPUs (AMD EPYC).", "the RPA on PBEsol's orbitals, in our DFT code, 3 runs (2 to 105 atoms): 12 to 41 s each on one H100."]}